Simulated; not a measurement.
{"series": "Cl, at the dangling bond that H114 leaves in a stack of HfO₂/SiO₂ on Si(001), and in stacks of the same bonding, by the channel's share of Ge", "what_changes": "the channel's share of Ge", "about": "These values are gathered from the members' own records, and the series may have further members that aren't given here. A pair of members is compared in the methods that have both. The methods disagree on it if two put it in opposite orders, each by more than any stated margin, and it's otherwise too close to tell if one is within that margin. Signs are counted likewise. A percentage is null where the mean size is within the margin. Agreement between methods doesn't show that they're right.", "quantities": [{"quantity": "the binding energy against the free atoms or radicals, in eV, with the Fermi level at mid-gap in the material that each member names", "methods_and_checks": [{"for": ["0%: a dangling bond on Si, backed by two Si and one O, with Si"], "about": "Plane-wave PAW DFT, with waves that fade out about a cutoff of 510 eV and end at 561, the one k-point (¼, ¼, ¼) and 0.01 eV of Gaussian smearing. The meta-GGA r²SCAN and the screened hybrid HSE06 each relaxed all the atoms, at a fixed lattice. The learned potential PET-MAD proposed the forms. Each defect is in its lowest held charge, and a group such as OH is whole unless a note says otherwise. A layer's band edges are calculated apart, in the same functional on a k-mesh, and lined up by the potential at its inner atoms. They are the bulk material's, and lack a thin layer's confinement, though a monolayer's are those of the lone sheet. A crystal's have r²SCAN's shift from spin–orbit coupling, which nothing else has, and a glass's lie in the tails of its bands. Against 10 measured activation energies of H₂'s reaction with dangling bonds and of the H's loss, with zero-point terms, HSE06 was 0.35 eV off on average (16% of their size). That missed our marks, but beat predicting no change between like cases. The others' mean misses were: HISS 0.36 eV (17%), r²SCAN 0.39 eV (18%). At the Si and Ge of a channel, its barriers counted from H₂ in the gas were on average 0.33 eV too low (21%), and its energies to free an H atom 0.48 eV too high (18%). Some of the measured barriers count from H₂ dissolved in the oxide, which could move that first error by 0.1 eV (6%) either way. Those are all in Si, SiGe, SiC or SiO₂, and no other material's, passivant's or step's energy was checked. r²SCAN's anharmonic X–H stretches were on average 2.6% from 12 measured ones, some of them on free surfaces. That failed our check, as it did no better between like cases than predicting no change. Against 10 measured levels of dangling bonds at Si and SiC under SiO₂, HSE06 was 0.58 eV off on average (28% of the gap). That failed our check, as it did no better between like cases than predicting no change. On Si its +1/0 levels were on average 0.31 eV too low (28%), and its 0/−1 levels 0.13 eV too high (12%). On SiC those of a C adatom over a second-layer C, which may not be the measured centre, were 2.01 eV too high (62%). Against 46 measured levels of main-group defects in bulk crystals, placed in the middle of such stacks' channels, HSE06 gave a value for 43, and was 0.13 eV off on average (7% of the gap). That missed our marks, but beat predicting no change between like cases. Against 24 measured levels of transition metals placed likewise, HSE06 was 0.18 eV off on average (13% of the gap). That passed our check. Against 9 measured levels in insulators, which are less surely assigned, HSE06 gave a value for 7, and was 0.54 eV off on average (8% of the insulator's calculated gap), mostly too low. That missed our marks, but beat predicting no change between like cases. Against 36 measured valence offsets at insulators, HSE06 was 0.73 eV off on average (36% of their size), mostly too low. That missed our marks, but beat predicting no change between like cases. HSE06's isotropic hyperfine couplings were a median of 22% from 9 measured ones. That missed our marks, but beat predicting no change between like cases. For HfO₂/SiO₂ on Si(001), the HSE06 barrier for holes from Si into amorphous SiO₂, as a mean over its interfaces, is 0.61 eV (14%) under the median of 4 laboratories' measurements. For HfO₂/SiO₂ on Si(001), the HSE06 barrier for holes from amorphous HfO₂ into amorphous SiO₂, as a mean over its interfaces, is 0.54 eV (53%) under the median of 2 laboratories' measurements. For HfO₂/SiO₂ on Si(001), the HSE06 barrier for electrons from the valence edge of Si into amorphous SiO₂, as a mean over its interfaces, is 0.63 eV (15%) under the median of 2 laboratories' measurements. "}, {"for": ["25%: a dangling bond on Si, backed by two Ge and one O, with Si₀.₇₅Ge₀.₂₅"], "about": "Plane-wave PAW DFT, with waves that fade out about a cutoff of 510 eV and end at 561, the one k-point (¼, ¼, ¼) and 0.01 eV of Gaussian smearing. The meta-GGA r²SCAN and the screened hybrid HSE06 each relaxed all the atoms, at a fixed lattice. The learned potential PET-MAD proposed the forms. Each defect is in its lowest held charge, and a group such as OH is whole unless a note says otherwise. A layer's band edges are calculated apart, in the same functional on a k-mesh, and lined up by the potential at its inner atoms. They are the bulk material's, and lack a thin layer's confinement, though a monolayer's are those of the lone sheet. A crystal's have r²SCAN's shift from spin–orbit coupling, which nothing else has, and a glass's lie in the tails of its bands. Against 10 measured activation energies of H₂'s reaction with dangling bonds and of the H's loss, with zero-point terms, HSE06 was 0.35 eV off on average (16% of their size). That missed our marks, but beat predicting no change between like cases. The others' mean misses were: HISS 0.36 eV (17%), r²SCAN 0.39 eV (18%). At the Si and Ge of a channel, its barriers counted from H₂ in the gas were on average 0.33 eV too low (21%), and its energies to free an H atom 0.48 eV too high (18%). Some of the measured barriers count from H₂ dissolved in the oxide, which could move that first error by 0.1 eV (6%) either way. Those are all in Si, SiGe, SiC or SiO₂, and no other material's, passivant's or step's energy was checked. r²SCAN's anharmonic X–H stretches were on average 2.6% from 12 measured ones, some of them on free surfaces. That failed our check, as it did no better between like cases than predicting no change. Against 10 measured levels of dangling bonds at Si and SiC under SiO₂, HSE06 was 0.58 eV off on average (28% of the gap). That failed our check, as it did no better between like cases than predicting no change. On Si its +1/0 levels were on average 0.31 eV too low (28%), and its 0/−1 levels 0.13 eV too high (12%). On SiC those of a C adatom over a second-layer C, which may not be the measured centre, were 2.01 eV too high (62%). Against 46 measured levels of main-group defects in bulk crystals, placed in the middle of such stacks' channels, HSE06 gave a value for 43, and was 0.13 eV off on average (7% of the gap). That missed our marks, but beat predicting no change between like cases. Against 24 measured levels of transition metals placed likewise, HSE06 was 0.18 eV off on average (13% of the gap). That passed our check. Against 9 measured levels in insulators, which are less surely assigned, HSE06 gave a value for 7, and was 0.54 eV off on average (8% of the insulator's calculated gap), mostly too low. That missed our marks, but beat predicting no change between like cases. Against 36 measured valence offsets at insulators, HSE06 was 0.73 eV off on average (36% of their size), mostly too low. That missed our marks, but beat predicting no change between like cases. HSE06's isotropic hyperfine couplings were a median of 22% from 9 measured ones. That missed our marks, but beat predicting no change between like cases. For HfO₂/SiO₂ on Si₀.₇₅Ge₀.₂₅(001), the HSE06 barrier for holes from amorphous HfO₂ into amorphous SiO₂, as a mean over its interfaces, is 0.54 eV (53%) under the median of 2 laboratories' measurements. "}, {"for": ["50%: a dangling bond on Si, backed by one Ge, one O and one Si, with Si₀.₅Ge₀.₅"], "about": "Plane-wave PAW DFT, with waves that fade out about a cutoff of 510 eV and end at 561, the one k-point (¼, ¼, ¼) and 0.01 eV of Gaussian smearing. The meta-GGA r²SCAN and the screened hybrid HSE06 each relaxed all the atoms, at a fixed lattice. The learned potential PET-MAD proposed the forms. Each defect is in its lowest held charge, and a group such as OH is whole unless a note says otherwise. A layer's band edges are calculated apart, in the same functional on a k-mesh, and lined up by the potential at its inner atoms. They are the bulk material's, and lack a thin layer's confinement, though a monolayer's are those of the lone sheet. A crystal's have r²SCAN's shift from spin–orbit coupling, which nothing else has, and a glass's lie in the tails of its bands. Against 10 measured activation energies of H₂'s reaction with dangling bonds and of the H's loss, with zero-point terms, HSE06 was 0.35 eV off on average (16% of their size). That missed our marks, but beat predicting no change between like cases. The others' mean misses were: HISS 0.36 eV (17%), r²SCAN 0.39 eV (18%). At the Si and Ge of a channel, its barriers counted from H₂ in the gas were on average 0.33 eV too low (21%), and its energies to free an H atom 0.48 eV too high (18%). Some of the measured barriers count from H₂ dissolved in the oxide, which could move that first error by 0.1 eV (6%) either way. Those are all in Si, SiGe, SiC or SiO₂, and no other material's, passivant's or step's energy was checked. r²SCAN's anharmonic X–H stretches were on average 2.6% from 12 measured ones, some of them on free surfaces. That failed our check, as it did no better between like cases than predicting no change. Against 10 measured levels of dangling bonds at Si and SiC under SiO₂, HSE06 was 0.58 eV off on average (28% of the gap). That failed our check, as it did no better between like cases than predicting no change. On Si its +1/0 levels were on average 0.31 eV too low (28%), and its 0/−1 levels 0.13 eV too high (12%). On SiC those of a C adatom over a second-layer C, which may not be the measured centre, were 2.01 eV too high (62%). Against 46 measured levels of main-group defects in bulk crystals, placed in the middle of such stacks' channels, HSE06 gave a value for 43, and was 0.13 eV off on average (7% of the gap). That missed our marks, but beat predicting no change between like cases. Against 24 measured levels of transition metals placed likewise, HSE06 was 0.18 eV off on average (13% of the gap). That passed our check. Against 9 measured levels in insulators, which are less surely assigned, HSE06 gave a value for 7, and was 0.54 eV off on average (8% of the insulator's calculated gap), mostly too low. That missed our marks, but beat predicting no change between like cases. Against 36 measured valence offsets at insulators, HSE06 was 0.73 eV off on average (36% of their size), mostly too low. That missed our marks, but beat predicting no change between like cases. HSE06's isotropic hyperfine couplings were a median of 22% from 9 measured ones. That missed our marks, but beat predicting no change between like cases. For HfO₂/SiO₂ on Si₀.₅Ge₀.₅(001), the HSE06 barrier for holes from amorphous HfO₂ into amorphous SiO₂, as a mean over its interfaces, is 0.54 eV (53%) under the median of 2 laboratories' measurements. For HfO₂/SiO₂ on Si₀.₅Ge₀.₅(001), the HSE06 barrier for electrons from Si₀.₅Ge₀.₅ into amorphous SiO₂, as a mean over its interfaces, is 0.75 eV (24%) under one laboratory's measurement. "}], "members": [{"member": "0%: a dangling bond on Si, backed by two Si and one O, with Si", "note": "The stack was built round an H atom at this site, so a larger passivant may have less room than one that was there as the insulator grew.", "HSE06": 4.35, "HISS": 4.39, "r²SCAN": 4.48}, {"member": "25%: a dangling bond on Si, backed by two Ge and one O, with Si₀.₇₅Ge₀.₂₅", "note": "The stack was built round an H atom at this site, so a larger passivant may have less room than one that was there as the insulator grew.", "HSE06": 4.35, "HISS": 4.4, "r²SCAN": 4.49}, {"member": "50%: a dangling bond on Si, backed by one Ge, one O and one Si, with Si₀.₅Ge₀.₅", "note": "The stack was built round an H atom at this site, so a larger passivant may have less room than one that was there as the insulator grew.", "HSE06": 4.36, "HISS": 4.41, "r²SCAN": 4.49}], "agreement": {"margin": 0.05, "all methods": {"on_each_member's_sign": {"agree": 3, "disagree": 0}, "on_each_pair's_order": {"agree": 0, "disagree": 0, "too_close_to_tell": 3}}, "HISS against HSE06": {"on_each_member's_sign": {"agree": 3, "disagree": 0}, "on_each_pair's_order": {"agree": 0, "disagree": 0, "too_close_to_tell": 3}, "mean_difference": 0.0467, "mean_absolute_difference_as_percent_of_the_mean_size": 1.1, "mean_absolute_difference_in_changes_between_members_as_percent_of_their_mean_size": null}, "r²SCAN against HSE06": {"on_each_member's_sign": {"agree": 3, "disagree": 0}, "on_each_pair's_order": {"agree": 0, "disagree": 0, "too_close_to_tell": 3}, "mean_difference": 0.133, "mean_absolute_difference_as_percent_of_the_mean_size": 3.1, "mean_absolute_difference_in_changes_between_members_as_percent_of_their_mean_size": null}}}, {"quantity": "the energy that passivation takes up, in eV, with atoms exchanged with their elements and the Fermi level at mid-gap in the material that each member names", "methods_and_checks": [{"for": ["0%: a dangling bond on Si, backed by two Si and one O, with Si"], "about": "Plane-wave PAW DFT, with waves that fade out about a cutoff of 510 eV and end at 561, the one k-point (¼, ¼, ¼) and 0.01 eV of Gaussian smearing. The meta-GGA r²SCAN and the screened hybrid HSE06 each relaxed all the atoms, at a fixed lattice. The learned potential PET-MAD proposed the forms. Each defect is in its lowest held charge, and a group such as OH is whole unless a note says otherwise. A layer's band edges are calculated apart, in the same functional on a k-mesh, and lined up by the potential at its inner atoms. They are the bulk material's, and lack a thin layer's confinement, though a monolayer's are those of the lone sheet. A crystal's have r²SCAN's shift from spin–orbit coupling, which nothing else has, and a glass's lie in the tails of its bands. Against 10 measured activation energies of H₂'s reaction with dangling bonds and of the H's loss, with zero-point terms, HSE06 was 0.35 eV off on average (16% of their size). That missed our marks, but beat predicting no change between like cases. The others' mean misses were: HISS 0.36 eV (17%), r²SCAN 0.39 eV (18%). At the Si and Ge of a channel, its barriers counted from H₂ in the gas were on average 0.33 eV too low (21%), and its energies to free an H atom 0.48 eV too high (18%). Some of the measured barriers count from H₂ dissolved in the oxide, which could move that first error by 0.1 eV (6%) either way. Those are all in Si, SiGe, SiC or SiO₂, and no other material's, passivant's or step's energy was checked. r²SCAN's anharmonic X–H stretches were on average 2.6% from 12 measured ones, some of them on free surfaces. That failed our check, as it did no better between like cases than predicting no change. Against 10 measured levels of dangling bonds at Si and SiC under SiO₂, HSE06 was 0.58 eV off on average (28% of the gap). That failed our check, as it did no better between like cases than predicting no change. On Si its +1/0 levels were on average 0.31 eV too low (28%), and its 0/−1 levels 0.13 eV too high (12%). On SiC those of a C adatom over a second-layer C, which may not be the measured centre, were 2.01 eV too high (62%). Against 46 measured levels of main-group defects in bulk crystals, placed in the middle of such stacks' channels, HSE06 gave a value for 43, and was 0.13 eV off on average (7% of the gap). That missed our marks, but beat predicting no change between like cases. Against 24 measured levels of transition metals placed likewise, HSE06 was 0.18 eV off on average (13% of the gap). That passed our check. Against 9 measured levels in insulators, which are less surely assigned, HSE06 gave a value for 7, and was 0.54 eV off on average (8% of the insulator's calculated gap), mostly too low. That missed our marks, but beat predicting no change between like cases. Against 36 measured valence offsets at insulators, HSE06 was 0.73 eV off on average (36% of their size), mostly too low. That missed our marks, but beat predicting no change between like cases. HSE06's isotropic hyperfine couplings were a median of 22% from 9 measured ones. That missed our marks, but beat predicting no change between like cases. For HfO₂/SiO₂ on Si(001), the HSE06 barrier for holes from Si into amorphous SiO₂, as a mean over its interfaces, is 0.61 eV (14%) under the median of 4 laboratories' measurements. For HfO₂/SiO₂ on Si(001), the HSE06 barrier for holes from amorphous HfO₂ into amorphous SiO₂, as a mean over its interfaces, is 0.54 eV (53%) under the median of 2 laboratories' measurements. For HfO₂/SiO₂ on Si(001), the HSE06 barrier for electrons from the valence edge of Si into amorphous SiO₂, as a mean over its interfaces, is 0.63 eV (15%) under the median of 2 laboratories' measurements. "}, {"for": ["25%: a dangling bond on Si, backed by two Ge and one O, with Si₀.₇₅Ge₀.₂₅"], "about": "Plane-wave PAW DFT, with waves that fade out about a cutoff of 510 eV and end at 561, the one k-point (¼, ¼, ¼) and 0.01 eV of Gaussian smearing. The meta-GGA r²SCAN and the screened hybrid HSE06 each relaxed all the atoms, at a fixed lattice. The learned potential PET-MAD proposed the forms. Each defect is in its lowest held charge, and a group such as OH is whole unless a note says otherwise. A layer's band edges are calculated apart, in the same functional on a k-mesh, and lined up by the potential at its inner atoms. They are the bulk material's, and lack a thin layer's confinement, though a monolayer's are those of the lone sheet. A crystal's have r²SCAN's shift from spin–orbit coupling, which nothing else has, and a glass's lie in the tails of its bands. Against 10 measured activation energies of H₂'s reaction with dangling bonds and of the H's loss, with zero-point terms, HSE06 was 0.35 eV off on average (16% of their size). That missed our marks, but beat predicting no change between like cases. The others' mean misses were: HISS 0.36 eV (17%), r²SCAN 0.39 eV (18%). At the Si and Ge of a channel, its barriers counted from H₂ in the gas were on average 0.33 eV too low (21%), and its energies to free an H atom 0.48 eV too high (18%). Some of the measured barriers count from H₂ dissolved in the oxide, which could move that first error by 0.1 eV (6%) either way. Those are all in Si, SiGe, SiC or SiO₂, and no other material's, passivant's or step's energy was checked. r²SCAN's anharmonic X–H stretches were on average 2.6% from 12 measured ones, some of them on free surfaces. That failed our check, as it did no better between like cases than predicting no change. Against 10 measured levels of dangling bonds at Si and SiC under SiO₂, HSE06 was 0.58 eV off on average (28% of the gap). That failed our check, as it did no better between like cases than predicting no change. On Si its +1/0 levels were on average 0.31 eV too low (28%), and its 0/−1 levels 0.13 eV too high (12%). On SiC those of a C adatom over a second-layer C, which may not be the measured centre, were 2.01 eV too high (62%). Against 46 measured levels of main-group defects in bulk crystals, placed in the middle of such stacks' channels, HSE06 gave a value for 43, and was 0.13 eV off on average (7% of the gap). That missed our marks, but beat predicting no change between like cases. Against 24 measured levels of transition metals placed likewise, HSE06 was 0.18 eV off on average (13% of the gap). That passed our check. Against 9 measured levels in insulators, which are less surely assigned, HSE06 gave a value for 7, and was 0.54 eV off on average (8% of the insulator's calculated gap), mostly too low. That missed our marks, but beat predicting no change between like cases. Against 36 measured valence offsets at insulators, HSE06 was 0.73 eV off on average (36% of their size), mostly too low. That missed our marks, but beat predicting no change between like cases. HSE06's isotropic hyperfine couplings were a median of 22% from 9 measured ones. That missed our marks, but beat predicting no change between like cases. For HfO₂/SiO₂ on Si₀.₇₅Ge₀.₂₅(001), the HSE06 barrier for holes from amorphous HfO₂ into amorphous SiO₂, as a mean over its interfaces, is 0.54 eV (53%) under the median of 2 laboratories' measurements. "}, {"for": ["50%: a dangling bond on Si, backed by one Ge, one O and one Si, with Si₀.₅Ge₀.₅"], "about": "Plane-wave PAW DFT, with waves that fade out about a cutoff of 510 eV and end at 561, the one k-point (¼, ¼, ¼) and 0.01 eV of Gaussian smearing. The meta-GGA r²SCAN and the screened hybrid HSE06 each relaxed all the atoms, at a fixed lattice. The learned potential PET-MAD proposed the forms. Each defect is in its lowest held charge, and a group such as OH is whole unless a note says otherwise. A layer's band edges are calculated apart, in the same functional on a k-mesh, and lined up by the potential at its inner atoms. They are the bulk material's, and lack a thin layer's confinement, though a monolayer's are those of the lone sheet. A crystal's have r²SCAN's shift from spin–orbit coupling, which nothing else has, and a glass's lie in the tails of its bands. Against 10 measured activation energies of H₂'s reaction with dangling bonds and of the H's loss, with zero-point terms, HSE06 was 0.35 eV off on average (16% of their size). That missed our marks, but beat predicting no change between like cases. The others' mean misses were: HISS 0.36 eV (17%), r²SCAN 0.39 eV (18%). At the Si and Ge of a channel, its barriers counted from H₂ in the gas were on average 0.33 eV too low (21%), and its energies to free an H atom 0.48 eV too high (18%). Some of the measured barriers count from H₂ dissolved in the oxide, which could move that first error by 0.1 eV (6%) either way. Those are all in Si, SiGe, SiC or SiO₂, and no other material's, passivant's or step's energy was checked. r²SCAN's anharmonic X–H stretches were on average 2.6% from 12 measured ones, some of them on free surfaces. That failed our check, as it did no better between like cases than predicting no change. Against 10 measured levels of dangling bonds at Si and SiC under SiO₂, HSE06 was 0.58 eV off on average (28% of the gap). That failed our check, as it did no better between like cases than predicting no change. On Si its +1/0 levels were on average 0.31 eV too low (28%), and its 0/−1 levels 0.13 eV too high (12%). On SiC those of a C adatom over a second-layer C, which may not be the measured centre, were 2.01 eV too high (62%). Against 46 measured levels of main-group defects in bulk crystals, placed in the middle of such stacks' channels, HSE06 gave a value for 43, and was 0.13 eV off on average (7% of the gap). That missed our marks, but beat predicting no change between like cases. Against 24 measured levels of transition metals placed likewise, HSE06 was 0.18 eV off on average (13% of the gap). That passed our check. Against 9 measured levels in insulators, which are less surely assigned, HSE06 gave a value for 7, and was 0.54 eV off on average (8% of the insulator's calculated gap), mostly too low. That missed our marks, but beat predicting no change between like cases. Against 36 measured valence offsets at insulators, HSE06 was 0.73 eV off on average (36% of their size), mostly too low. That missed our marks, but beat predicting no change between like cases. HSE06's isotropic hyperfine couplings were a median of 22% from 9 measured ones. That missed our marks, but beat predicting no change between like cases. For HfO₂/SiO₂ on Si₀.₅Ge₀.₅(001), the HSE06 barrier for holes from amorphous HfO₂ into amorphous SiO₂, as a mean over its interfaces, is 0.54 eV (53%) under the median of 2 laboratories' measurements. For HfO₂/SiO₂ on Si₀.₅Ge₀.₅(001), the HSE06 barrier for electrons from Si₀.₅Ge₀.₅ into amorphous SiO₂, as a mean over its interfaces, is 0.75 eV (24%) under one laboratory's measurement. "}], "members": [{"member": "0%: a dangling bond on Si, backed by two Si and one O, with Si", "note": "The stack was built round an H atom at this site, so a larger passivant may have less room than one that was there as the insulator grew.", "HSE06": -3.04, "HISS": -3.19, "r²SCAN": -3.18}, {"member": "25%: a dangling bond on Si, backed by two Ge and one O, with Si₀.₇₅Ge₀.₂₅", "note": "The stack was built round an H atom at this site, so a larger passivant may have less room than one that was there as the insulator grew.", "HSE06": -3.05, "HISS": -3.2, "r²SCAN": -3.19}, {"member": "50%: a dangling bond on Si, backed by one Ge, one O and one Si, with Si₀.₅Ge₀.₅", "note": "The stack was built round an H atom at this site, so a larger passivant may have less room than one that was there as the insulator grew.", "HSE06": -3.05, "HISS": -3.2, "r²SCAN": -3.19}], "agreement": {"margin": 0.05, "all methods": {"on_each_member's_sign": {"agree": 3, "disagree": 0}, "on_each_pair's_order": {"agree": 0, "disagree": 0, "too_close_to_tell": 3}}, "HISS against HSE06": {"on_each_member's_sign": {"agree": 3, "disagree": 0}, "on_each_pair's_order": {"agree": 0, "disagree": 0, "too_close_to_tell": 3}, "mean_difference": -0.15, "mean_absolute_difference_as_percent_of_the_mean_size": 4.9, "mean_absolute_difference_in_changes_between_members_as_percent_of_their_mean_size": null}, "r²SCAN against HSE06": {"on_each_member's_sign": {"agree": 3, "disagree": 0}, "on_each_pair's_order": {"agree": 0, "disagree": 0, "too_close_to_tell": 3}, "mean_difference": -0.14, "mean_absolute_difference_as_percent_of_the_mean_size": 4.6, "mean_absolute_difference_in_changes_between_members_as_percent_of_their_mean_size": null}}}]}